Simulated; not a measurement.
{"formula": "BiInF6", "space_group": "R-3", "property": "band gap", "method": {"name": "HSE06, without phonons or spin–orbit coupling, but for the values that name the coupling", "program": "dft", "known_error": "In our tests on 56 compounds of Tl, Pb or Bi, HSE06 without spin–orbit coupling missed the measured gap by 0.5 eV on average, and was usually too wide."}, "notes": ["The change that spin–orbit coupling makes to the gap is from HSE06 made self-consistent with it.", "In our tests on 16 gaps under 4 eV, HSE06 with the coupling was 0.2 eV narrower than measured on average, and it can be 1 eV narrower in an ionic crystal.", "Coordinates of k are in the reciprocal axes of the conventional cell."], "structure": {"cell": {"a": 5.523, "c": 15.387}, "sites": [["Bi", "3a", 0, 0, 0], ["In", "3b", 0, 0, 0.5], ["F", "18f", 0.0174, 0.3759, 0.2464]], "relaxed_in": "r²SCAN", "starting_structure": "a calculated one from the Alexandria database"}, "values": {"band_gap_eV": 5.74, "gap_type": "indirect", "valence_top_at": "zone-boundary point k = (0, 0.5, 1)", "conduction_bottom_at": "zone-boundary point k = (0, 0, 1.5)", "least_direct_gap_eV": 6.14, "least_direct_gap_at": "zone-boundary point k = (0, 0, 1.5)", "band_gap_with_spin_orbit_eV": 5.26, "least_direct_gap_with_spin_orbit_eV": 5.68}, "ground_state": {"method": "r²SCAN", "program": "dft", "energy_above_hull_meV_per_atom": 52, "band_gap_eV": 4.81, "band_gap_with_spin_orbit_eV": 4.36, "magnetic_order": "none"}, "run_times": {"this_property": ["HSE06 single point with band energies, 2 runs (8 atoms): 8 s (3×3×3 k-mesh, bands at 3 k-points) and 13 s (50 k-points, bands at 4 k-points) on 16 vCPUs (AMD EPYC).", "HSE06+SOC single point with band energies (8 atoms, 3×3×3 k-mesh, bands at 3 k-points): 48 s on 16 vCPUs (AMD EPYC).", "Together these used 18 vCPU-minutes."]}}